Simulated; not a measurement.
{"formula": "Ca3Pt2Zn9", "space_group": "Immm", "property": "relaxed structure and formation energy", "method": {"name": "r²SCAN", "program": "dft", "known_error": "On alloys and other crystals with few anions or none in our tests, it missed measured formation enthalpies by 0.05 eV per atom and volumes by 1.5% on average. Its competing phases and elements may have used any of our builds. Put on one zero, their energies agreed within 0.13 meV per atom in nine of ten, but about one magnetic run in fifty ended in another state."}, "notes": ["A learned potential took the relaxation's first steps, and DFT finished it. No distortion of lower symmetry was looked for, except any that an order of spins or orbitals brings, so the crystal may be unstable against one.", "The values with spin–orbit coupling rest on a further run, with no atom moved. All the others leave it out.", "The hull is built from a list of measured and predicted phases of these elements, in the same method. Most of those were relaxed by a learned potential and then loosely by DFT, which in a few left the potential's cell as it was.", "In our tests the cohesive energies of 22 transition metals missed by 0.4 eV per atom on average, and a compound carries its elements' errors in proportion.", "The states at the Fermi level are averaged over about 0.1 eV.", "A label such as Ca1 counts that element's sites, in the structure's order.", "The formation energy is relative to fcc Ca, fcc Pt and hcp Zn.", "Our list of phases has no other structure of this formula, so none was compared."], "structure": {"cell": {"a": 4.279, "b": 9.026, "c": 12.964}, "sites": [["Ca", "2a", 0, 0, 0], ["Ca", "4i", 0, 0, 0.3108], ["Pt", "4h", 0, 0.2076, 0.5], ["Zn", "2d", 0.5, 0, 0.5], ["Zn", "8l", 0, 0.28, 0.1229], ["Zn", "8l", 0, 0.3548, 0.3266]], "relaxed_in": "r²SCAN", "before_relaxation": {"source": "a calculated one from the Alexandria database", "space_group": "Immm", "cell": {"a": 4.322, "b": 9.304, "c": 12.933}, "sites": [["Ca", "2a", 0, 0, 0], ["Ca", "4i", 0, 0, 0.3106], ["Pt", "4h", 0, 0.2017, 0.5], ["Zn", "2d", 0.5, 0, 0.5], ["Zn", "8l", 0, 0.279, 0.1248], ["Zn", "8l", 0, 0.3592, 0.3294]]}}, "values": {"formation_energy_eV_per_atom": -0.464, "energy_above_hull_meV_per_atom": 39, "cohesive_energy_eV_per_atom": 2.67, "band_gap_eV": 0.0, "states_at_fermi_level_per_eV_per_atom": 0.39, "unenhanced_sommerfeld_coefficient_mJ_per_K2_per_mol_of_atoms": 0.92, "density_g_per_cm3": 7.29, "volume_Å3_per_atom": 17.88, "magnetic_order": "none", "formation_energy_with_spin_orbit_eV_per_atom": -0.456, "band_gap_with_spin_orbit_eV": 0.0, "states_at_fermi_level_with_spin_orbit_per_eV_per_atom": 0.38, "dimensions_of_bonding": 3, "is_polar": false, "nearest_neighbours_Å": {"Zn–Zn": 2.55, "Pt–Zn": 2.61, "Ca–Zn": 2.99}, "neighbours": {"Ca1": "12 Zn (4 at 2.99 and 8 at 3.37 Å) and 4 Pt at 3.40 Å", "Ca2": "14 Zn at 3.04 to 3.51 Å and 2 Pt at 3.09 Å", "Pt": "8 Zn (2 at 2.61, 4 at 2.67 and 2 at 2.84 Å) and 4 Ca (2 at 3.09 and 2 at 3.40 Å)", "Zn1": "4 Zn at 2.55 Å, 4 Pt at 2.84 Å and 4 Ca at 3.26 Å [cuboctahedron]", "Zn2": "4 Zn (3 at 2.55 and 1 at 2.73 Å), 2 Pt at 2.67 Å and 4 Ca (1 at 2.99, 2 at 3.04 and 1 at 3.51 Å) [1 more Zn at 3.19 Å]", "Zn3": "4 Zn (2 at 2.55, 1 at 2.62 and 1 at 2.73 Å), 1 Pt at 2.61 Å and 5 Ca (2 at 3.08, 1 at 3.21 and 2 at 3.37 Å)"}, "shortest_distances_of_other_pairs_Å": {"Pt–Pt": 3.75}, "lowest_mixture_of_other_formulas": [{"formula": "CaPtZn", "space_group": "Pnma", "share_of_atoms": 0.429, "formation_energy_eV_per_atom": -0.862, "structure_is_by_analogy": true}, {"formula": "CaZn5", "space_group": "P6/mmm", "share_of_atoms": 0.318, "formation_energy_eV_per_atom": -0.263, "structure_is_from": "the Materials Project"}, {"formula": "Ca4Zn51", "space_group": "R-3", "share_of_atoms": 0.254, "formation_energy_eV_per_atom": -0.196, "structure_is_from": "the Materials Project"}], "energy_above_that_mixture_meV_per_atom": 39}, "notes_on_the_results": {"notes": ["No lower state came from starting with parallel spins."]}, "run_times": {"relaxation_and_ground_state": ["The learned potential PET-MAD, first guess at the structure, which DFT may not use (14 atoms): 11 s on 4 vCPUs (AMD EPYC).", "r²SCAN single point, 4 runs (14 atoms): from 15 s (135 k-points, light settings) to 27 s (135 k-points, spin-polarised, light settings) on 4 vCPUs (AMD EPYC), summing to 82 s.", "r²SCAN single point (14 atoms, 400 k-points): 11 s on 16 vCPUs (AMD EPYC).", "r²SCAN relaxation, 2 runs (14 atoms): 14 s (144 k-points, 6 steps) and 25 s (400 k-points, 5 steps) on 16 vCPUs (AMD EPYC).", "r²SCAN single point with band energies (14 atoms, 189 k-points, bands at 161 k-points): 20 s on 16 vCPUs (AMD EPYC).", "r²SCAN single point with density of states (14 atoms, 135 k-points, 1,080-point k-mesh for the density of states): 21 s on 16 vCPUs (AMD EPYC).", "r²SCAN+SOC single point with density of states (14 atoms, 135 k-points, 1,080-point k-mesh for the density of states): 69 s on 16 vCPUs (AMD EPYC).", "Together these used 49 vCPU-minutes."]}}